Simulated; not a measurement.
{"title": "HBr splitting its H–Br bond, from starts over Ta and N, on bare cubic TaN(100), distorted", "sort": "an etchant's dissociation", "process": "chemical etching, by neutral molecules or atoms in a vacuum, with no ions, light or solvent", "equation": "the surface + HBr(g) → Br (on 1 Ta) + H (on 1 N)", "notation": "A star marks an atom that is bound to the rest of the solid, a dot a dangling bond, and (g) one molecule or atom in the gas.", "surface": "bare cubic TaN(100), distorted.", "molecules": ["HBr, hydrogen bromide"], "series": [{"series": "A molecule parts over two of the surface's atoms (the proton's relay: none; the surface: bare cubic TaN(100), distorted; the atoms to which its halves are drawn: Ta and N)", "what_changes": "the etchant", "here": "HBr"}, {"series": "A molecule parts over two of the surface's atoms (the etchant: HBr; the proton's relay: none; the atoms to which its halves are drawn: a cation and N)", "what_changes": "the surface and its site", "here": "bare cubic TaN(100), distorted; Ta and N"}], "method": {"slab": "The slab was cut from the bulk crystal, with 3 atomic layers. The lowest is held at the bulk's places. The best arrangements from annealing with the learned potential PET-MAD-S were at most 0.01 eV lower in DFT. For this record DFT relaxed all but the 32 held atoms of the slab's 96 (Ta₄₈N₄₈), in a periodic cell of 12.41 by 12.41 Å at 90° (1.54 nm²) that is 22.5 Å high.", "dft": "Plane-wave PAW DFT, with a cutoff of 510 eV (around which the plane waves fade out), a 3×3 mesh of k-points centred on Γ, Gaussian smearing of 0.2 eV and a dipole correction. Each gas is one molecule in a box, at the same cutoff. Structures were converged on r²SCAN+rVV10's own forces, to 0.03 eV/Å unless a doubt says otherwise, by our optimiser, in which a learned potential only chooses the next point. Each energy is then a single point with a search for lower electronic states, magnetic ones included. The values in rev-vdW-DF2 and RPBE are such single points on r²SCAN+rVV10's structures, and not those methods' own minima or saddles. RPBE has no dispersion term, so can put a state that dispersion binds, as it does a large adsorbed molecule, far too high. The values on a finer k-mesh are single points on the same structures.", "search": "Paths were searched with the potential PET-MAD (PET-MAD-S 1.6, learned from r²SCAN without spin), with D3(BJ) added. From 4 choices of reacting atoms it relaxed 80 poses with the bonds half made, tried to climb from 4 of them to saddles, and drove the bonds from 10 other starts, and found 10 paths, repeats included. One of the lowest paths was then tried in DFT. A lower path, or another reaction altogether, may exist. Any barrier between the gas and the path's start wasn't searched for in DFT. Beside those counts, a second search from 24 new starts, with another learned potential, offered DFT no further path.", "zero_point_terms": "They are harmonic, from the vibrations of 12 atoms at and around the reacting bonds, with all the others held."}, "known_errors": ["This sort of step hasn't been checked against measurements. Where 17 saddles from the same search were set against experiments, mostly for small molecules on silicon and metals, r²SCAN+rVV10's energy from the gas was off by 0.38 eV on average (70% of their mean size), and too low in 16. In a related check of 14 measured bonds of H, O, Cl and I atoms to metals, r²SCAN+rVV10 overbound by a mean 12% (28% in the four with a halogen), where RPBE erred by 5%.", "In a random 44 steps with a whole barrier, a harder search from another seed moved that by a mean 0.04 eV (3%), and lowered no highest saddle by over 0.05 eV, but in two it found only a barrier 0.3 or 0.5 eV (5 or 48%) higher. Of eight with a partial or stray path, it lowered one by 1.05 eV (75% of those barriers' mean). Of 11 with no barrier, it gave a saddle in one. ", "Energies are electronic ones, extrapolated to no smearing, with no zero-point, thermal or entropy terms and no spin–orbit coupling. They hold for this slab and coverage, and the slab's size wasn't varied for this case."], "doubts": ["Real cubic TaN has vacancies. This perfect, thin slab distorts, which lifts one top N in four and lowers the energy by about 0.17 eV for each top Ta. That pattern is this cell's, not a measured one, and an adsorbate can change it.", "Some of these results are doubtful; see the notes after them."], "reacting_bonds": {"mechanism_searched": "The molecule's Br is drawn towards Ta, but may end elsewhere. Its H is drawn towards N, but may end elsewhere.", "site_and_mechanism": "over two bonded atoms", "bonds_to_break": ["Br97–H98"], "pairs_that_the_search_drew_together": ["Ta65–Br97", "N93–H98"]}, "outcome": "No barrier was found along this path. DFT followed it downhill to the reacted state. It starts 0.05 eV below the reactants apart, with the gas's nearest atom 3.1 Å from one of the surface's.", "values": [{"quantity": "barrier from the path's start to its end", "definition": "No saddle was found, in r²SCAN+rVV10. The other methods didn't test that.", "eV": {"r²SCAN+rVV10": 0.0}}, {"quantity": "reaction energy", "definition": "The energy of the path's end less that of the reactants apart. It's negative where the step releases energy. The product is the minimum in which this path ends, and may not be the lowest.", "eV": {"r²SCAN+rVV10": -2.41, "rev-vdW-DF2": -2.11, "RPBE": -1.71, "r²SCAN+rVV10 on a finer k-mesh": -2.4}, "agreement": "The slab's 2 methods with dispersion agree on the sign, and span 0.30 eV, or 12% of r²SCAN+rVV10's value. RPBE, without dispersion, has the same sign as r²SCAN+rVV10.", "zero_point_term_to_add_eV": {"r²SCAN+rVV10": 0.18}}], "notes": ["In rev-vdW-DF2 the atoms' moments differ much from r²SCAN+rVV10's in the surface before the step and the path's end.", "In RPBE the atoms' moments differ much from r²SCAN+rVV10's in the surface before the step and the path's end.", "r²SCAN+rVV10 on a finer k-mesh's values are less sure, since the program warned of the surface before the step (unconfirmed state)."], "states": {"about": "All of these are r²SCAN+rVV10's, unless a key names another method. An atom's number is its place in the cell, and a bonded neighbour is any atom within about 1.3 times the sum of the covalent radii, which at a saddle can be a mere contact. Energies count from the surface before the step, with any arriving gas far away. Stiff vibrations are the harmonic ones above 1300 cm⁻¹, of the atoms around the reacting bonds alone. Atoms' moments are Hirshfeld's. Where a molecule has no bound empty level, its LUMO is a state of its box. A d band's centre is taken from 10 eV below the Fermi level to 5 eV above. The dipole is the whole cell's, and is positive where its positive end is on top.", "in_order": [{"state": "the surface before the step", "is": "a minimum", "bonded_neighbours_Å": {"Ta65": "N49 2.13, N81 2.15, N84 2.21, N93 2.26, N96 2.31", "N93": "Ta34 2.21, Ta65 2.26, Ta66 2.26, Ta77 2.31, Ta78 2.32"}, "bader_charges_e": {"Ta65": 1.81, "N93": -1.77}, "moments_muB": {"cell": 0.12, "Ta65": 0.01, "N93": 0.0}, "work_function_eV": 3.34, "d_band_centres_from_the_fermi_level_eV": {"Ta65": -0.02}, "dipole_e_Å": 0.33}, {"state": "the arriving gas", "is": "a molecule of HBr", "lengths_Å": {"Br97–H98": 1.42}, "stiff_vibrations_per_cm": [2637], "bonded_neighbours_Å": {"Br97": "H98 1.42", "H98": "Br97 1.42"}, "bader_charges_e": {"Br97": -0.13, "H98": 0.13}, "homo_lumo_gap_eV": {"r²SCAN+rVV10": 6.8}}, {"state": "the path's start", "is": "no minimum, but the point from which DFT's free relaxation began, as the potential's search placed it", "energy_eV": -0.05, "lengths_Å": {"Br97–H98": 1.42, "Ta65–Br97": 4.29, "N93–H98": 3.08}}, {"state": "the path's end", "is": "a minimum", "energy_eV": -2.41, "lengths_Å": {"Br97–H98": 2.75, "Ta65–Br97": 2.6, "N93–H98": 1.03}, "stiff_vibrations_per_cm": [3281], "bonded_neighbours_Å": {"Ta65": "N96 2.24, N81 2.26, N49 2.30, N84 2.31, N93 2.35, Br97 2.60", "N93": "H98 1.03, Ta78 2.21, Ta77 2.26, Ta66 2.28, Ta65 2.35", "Br97": "Ta65 2.60", "H98": "N93 1.03"}, "bader_charges_e": {"Ta65": 1.81, "N93": -1.54, "Br97": -0.66, "H98": 0.36, "sum over the atoms from the gas": -0.3}, "moments_muB": {"cell": 0.17, "Ta65": 0.0, "N93": 0.0, "Br97": 0.0, "H98": 0.0}, "work_function_eV": 3.72, "dipole_e_Å": 0.12, "other_bonds_since_the_reactants": "Ta34–N93 and Ta44–N87 parted"}]}, "structures": {"about": "Positions in Å of the reacting groups and the atoms that hold them, with the vacuum along +z. The minima and saddles are r²SCAN+rVV10's. The slab is periodic in its plane, so two bonded atoms may be printed a cell apart.", "the path's start": "Ta34 2.98 6.32 8.16; N49 4.46 4.85 8.10; Ta65 4.70 4.61 10.18; Ta66 4.62 7.78 10.19; Ta77 1.53 4.69 10.19; Ta78 1.60 7.71 10.17; N81 6.19 6.22 10.51; N84 6.23 3.07 10.50; N93 3.13 6.18 10.53; N96 3.08 3.12 10.51; Br97 4.19 4.99 14.42; H98 3.39 5.81 13.58", "the path's end": "Ta34 3.06 6.19 8.24; N49 4.70 4.80 8.11; Ta65 4.56 4.70 10.40; Ta66 4.53 7.69 10.25; Ta77 1.67 4.74 10.28; Ta78 1.65 7.69 10.23; N81 6.22 6.23 10.37; N84 6.21 3.09 10.27; N93 3.03 6.28 11.23; N96 3.01 3.09 10.59; Br97 4.98 4.45 12.95; H98 3.04 6.26 12.25"}, "notes_on_the_results": {"doubts": ["By the path's end, Ta44–N87 parted too. The search didn't ask for that, and the energies include it.", "The program warned of the electronic state or energy of the path's start (changed order, unconfirmed state).", "The program warned of the electronic state or energy of the path's end (changed order, unconfirmed state)."]}, "run_times": ["search for the step's paths with the learned potential PET-MAD and D3(BJ) (98 atoms): 347 s on 16 vCPUs (AMD EPYC).", "starts for a second search with the learned potential PET-MAD and D3(BJ) (98 atoms): 222 s on 8 vCPUs (AMD EPYC).", "searches for saddles and their ends with a learned potential, and not DFT (98 atoms): 10 s on one shared H100.", "r²SCAN+rVV10 relaxation, with the learned potential PET-MAD choosing the steps (96 atoms): 285 s on 16 vCPUs (AMD EPYC).", "a run of the DFT code that needed more memory (96 atoms): 7,066 s on 16 vCPUs (AMD EPYC).", "r²SCAN+rVV10 single point, with a search for lower electronic states, 5 runs (96 to 98 atoms): 2,156 to 6,329 s each on 32 vCPUs (AMD EPYC, Intel Xeon).", "r²SCAN+rVV10 relaxation of a molecule in the DFT code, with the learned potential PET-MAD choosing the steps (2 atoms): 11 s on 8 vCPUs (AMD EPYC).", "r²SCAN+rVV10 single point of a molecule in the DFT code, with a search for lower electronic states, 2 runs (2 atoms): 13 to 24 s each on 8 vCPUs (AMD EPYC, Intel Xeon).", "r²SCAN+rVV10 search for saddles and their ends in the DFT code, with the learned potential PET-MAD choosing the steps (98 atoms): 8,123 s on 32 vCPUs (Intel Xeon).", "rev-vdW-DF2 single point of a molecule in the DFT code, with a search for lower electronic states (2 atoms): 11 s on 8 vCPUs (AMD EPYC).", "RPBE single point of a molecule in the DFT code, with a search for lower electronic states (2 atoms): 6 s on 8 vCPUs (AMD EPYC).", "rev-vdW-DF2 single point, with a search for lower electronic states, 2 runs (96 to 98 atoms): 388 to 418 s each on 32 vCPUs (AMD EPYC).", "RPBE single point, with a search for lower electronic states, 2 runs (96 to 98 atoms): 628 to 2,275 s each on 32 vCPUs (Intel Xeon).", "a run of the DFT code that needed more memory, 2 runs (96 to 98 atoms): 2,472 to 2,800 s each on 60 vCPUs (AMD EPYC).", "r²SCAN+rVV10 force constants by finite differences in the DFT code (98 atoms): 6,603 s on 32 vCPUs (AMD EPYC).", "r²SCAN+rVV10 force constants by finite differences in the DFT code (2 atoms): 19 s on 8 vCPUs (AMD EPYC).", "r²SCAN+rVV10 force constants by finite differences in the DFT code (96 atoms): 3,325 s on 16 vCPUs (AMD EPYC)."]}